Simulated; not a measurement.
{"formula": "Li6Au5Zn", "space_group": "C2/m", "property": "plasma frequency and Fermi velocity", "method": {"name": "r²SCAN", "program": "The DFT code and BoltzTraP2 26.3.1", "known_error": "In our tests on 28 metals, its plasma frequencies missed the measured ones by 13% in the median and were mostly too high, most of all in the magnets Fe and FeSn, at 1.7 and 2.6 times the measured."}, "notes": ["BoltzTraP2 interpolated the bands from 15457 irreducible k-points. The sums over the Fermi surface are at 300 K, without spin–orbit coupling. The plasma frequency is Drude's, unscreened. All electrons are taken to have one mean free path λ, which isn't calculated. Correlations that make electrons heavier are left out."], "values": {"plasma_frequency_eV": 6.78, "rms_fermi_velocity_1e5_m_per_s": 10.2, "resistivity_times_mean_free_path_1e-16_ohm_m2": 11.7, "lowest_plasma_frequency_eV": 6.02, "highest_plasma_frequency_eV": 7.24, "resistivity_times_mean_free_path_along_best_axis_1e-16_ohm_m2": 10.8, "resistivity_times_mean_free_path_along_worst_axis_1e-16_ohm_m2": 13.8}, "structure": {"cell": {"a": 13.714, "b": 5.662, "c": 4.627, "beta": 97.37}, "sites": [["Li", "4g", 0, 0.243, 0], ["Li", "8j", 0.1701, 0.2467, 0.6748], ["Au", "2c", 0, 0, 0.5], ["Au", "4i", 0.1662, 0, 0.1694], ["Au", "4i", 0.3405, 0, 0.8301], ["Zn", "2d", 0, 0.5, 0.5]], "relaxed_in": "r²SCAN", "starting_structure": "a calculated one from the Alexandria database"}, "ground_state": {"method": "r²SCAN", "program": "dft", "energy_above_hull_meV_per_atom": 22, "magnetic_order": "none"}, "notes_on_the_results": {"notes": ["The plasma frequency is 7.24 eV at 25° from [10−1], 7.00 along b and 6.02 at 28° from [101], with a root mean square of 6.78. On their own k-mesh, these sums have 0.25 states per eV and atom at the Fermi level.", "The resistivity times λ is 10.8 × 10⁻¹⁶ Ω m² at 27° from [10−1], 10.9 along b and 13.8 at 26° from [101], with a harmonic mean of 11.7."]}, "run_times": {"this_property": ["r²SCAN single point with band energies, 32 runs (12 atoms, 270 k-points): from 13 s (bands at 320 k-points) to 84 s (bands at 878 k-points) on 16 vCPUs (Intel Xeon), summing to 16 min.", "BoltzTraP2, band interpolation and Boltzmann transport, 4 runs (12 atoms, 6 bands): from 15 s (935 irreducible k-points) to 47 s (2,635 irreducible k-points) on 4 vCPUs (AMD EPYC), summing to 99 s.", "BoltzTraP2, band interpolation and Boltzmann transport, 2 runs (12 atoms, 6 bands): 2.7 min (7,268 irreducible k-points) and 14 min (15,457 irreducible k-points) on 32 vCPUs.", "Together these used 13 vCPU-hours."]}}